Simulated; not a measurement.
{"formula": "C12H15ClN2O5", "space_group": "P-1", "property": "effective masses", "method": {"name": "r²SCAN+rVV10 without spin–orbit coupling or phonons, as the bare bands' conductivity masses, averaged over each edge's carriers at 300 K", "program": "The DFT code and BoltzTraP2 26.3.1"}, "notes": ["A carrier's mass is the harmonic mean over directions.", "The distance to the next band is the least at one k-point, among the states within 0.1 eV of the edge.", "A density-of-states mass gives the effective density of states at 300 K, and can lie under the conductivity mass where a band isn't parabolic.", "Values are capped at 50 mₑ. A heavier mass is only rough, and the interpolation's noise can make it far too light.", "Coordinates of k are in the reciprocal axes of the conventional cell.", "The remaining notes are on the crystal's structure and ground state.", "In a crystal of molecules, the gap in r²SCAN+rVV10 was typically 35 to 45% narrower than by G₀W₀ in our tests."], "values": {"electron_mass_mₑ": 23, "electron_masses_by_direction_mₑ": {"at 15° from [1−1−1]": 15, "at 22° from a": 20, "at 26° from the normal to the ac plane": "over 50"}, "electron_density_of_states_mass_mₑ": 11, "effective_density_of_conduction_states_at_300_K_per_cm3": 8.9e+20, "conduction_bottom_at": "zone-boundary point k = (0, 0, 0.5)", "distance_to_the_next_conduction_band_eV": 0.04, "hole_mass_mₑ": 7.1, "hole_masses_by_direction_mₑ": {"at 6° from [011]": 3.8, "at 7° from a": 6.6, "at 15° from [01−1]": "over 50"}, "hole_density_of_states_mass_mₑ": 7.2, "effective_density_of_valence_states_at_300_K_per_cm3": 4.9e+20, "valence_top_at": "zone-boundary point k = (0, 0, 0.5)", "distance_to_the_next_valence_band_eV": 0.0}, "structure": {"cell": {"a": 7.953, "b": 8.529, "c": 9.847, "alpha": 89.58, "beta": 81.57, "gamma": 100.43}, "sites": [["C", "2i", 0.0236, 0.1508, 0.2949], ["C", "2i", 0.0599, 0.5889, 0.6918], ["C", "2i", 0.0289, 0.4476, 0.1748], ["C", "2i", 0.0581, 0.7391, 0.6329], ["C", "2i", 0.1058, 0.1858, 0.1599], ["C", "2i", 0.1089, 0.3365, 0.102], ["C", "2i", 0.1874, 0.0639, 0.0811], ["C", "2i", 0.3695, 0.7041, 0.8886], ["C", "2i", 0.4465, 0.2376, 0.3716], ["C", "2i", 0.4591, 0.3889, 0.306], ["C", "2i", 0.4454, 0.586, 0.8284], ["C", "2i", 0.5241, 0.1241, 0.3047], ["H", "2i", 0.0224, 0.0366, 0.3437], ["H", "2i", 0.022, 0.1669, 0.777], ["H", "2i", 0.0309, 0.5642, 0.1294], ["H", "2i", 0.1422, 0.3869, 0.6777], ["H", "2i", 0.2018, 0.1993, 0.8205], ["H", "2i", 0.1737, 0.3657, -0.002], ["H", "2i", 0.2956, 0.6916, 0.9905], ["H", "2i", 0.31, 0.4878, 0.4579], ["H", "2i", 0.3742, 0.2116, 0.4739], ["H", "2i", 0.3355, 0.8346, 0.1722], ["H", "2i", 0.3311, 0.9363, 0.8741], ["H", "2i", 0.3929, 0.6079, 0.3106], ["H", "2i", 0.4342, 0.473, 0.8828], ["H", "2i", 0.516, 0.0056, 0.3479], ["H", "2i", 0.4742, 0.1869, 0.8736], ["O", "2i", 0.1414, 0.2228, 0.7453], ["O", "2i", 0.1461, 0.488, 0.6215], ["O", "2i", 0.1723, 0.9264, 0.1352], ["O", "2i", 0.2685, 0.102, 0.9607], ["O", "2i", 0.4251, 0.7785, 0.1959], ["N", "2i", 0.3869, 0.5044, 0.3655], ["N", "2i", 0.3855, 0.847, 0.8233], ["Cl", "2i", 0.1668, 0.7894, 0.4681]], "relaxed_in": "r²SCAN+rVV10", "starting_structure": "a measured one from the Crystallography Open Database"}, "ground_state": {"method": "r²SCAN+rVV10", "program": "dft", "energy_above_hull_meV_per_atom": 182, "magnetic_order": "none"}, "notes_on_the_results": {"notes": ["Electrons, whose edge lies at the zone-boundary point k = (0, 0, 0.5): 14.6 mₑ at 15° from [1−1−1], 20.1 at 22° from a and 69 at 26° from the normal to the ac plane, with a harmonic mean of 22.7. Their density-of-states mass, with all bands and valleys, is 10.8 mₑ. At the edge's own wavevector, the next band lies 0.12 eV higher. Among the states within 0.1 eV of the edge, that vertical distance falls to about 0.04 eV.", "Holes, whose edge lies at the zone-boundary point k = (0, 0, 0.5): 3.77 mₑ at 6° from [011], 6.58 at 7° from a and 130 at 15° from [01−1], with a harmonic mean of 7.06. Their density-of-states mass, with all bands and valleys, is 7.24 mₑ. At the edge's own wavevector, the next band lies 0.18 eV lower. Among the states within 0.1 eV of the edge, that vertical distance falls to zero.", "The remaining notes are on the crystal's structure and ground state.", "Its volume ends 10% smaller and its cell's b ends 7% shorter than in the measured structure from which it began. The calculation leaves out thermal and zero-point expansion."], "on_the_method": {"known_error": "We have no test on crystals of molecules or on bands as narrow as its electrons' and holes', whose masses depend strongly on the functional, and whose real carriers often hop as small polarons."}}, "run_times": {"this_property": ["r²SCAN+rVV10 single point with band energies, 5 runs (70 atoms, 18 k-points): from 36 s to 99 s (both of those: bands at 320 k-points) on 16 vCPUs, summing to 4.7 min.", "BoltzTraP2, band interpolation and Boltzmann transport (70 atoms, 10 bands, 376 irreducible k-points): 5 s on 4 vCPUs (AMD EPYC).", "Together these used 76 vCPU-minutes."]}}